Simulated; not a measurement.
{"formula": "Ra2LuMoO6", "space_group": "Immm", "property": "altermagnetism and spin splitting", "method": {"name": "r²SCAN+U (U = 2.7 eV on Mo)", "program": "dft", "known_error": "Its classing of a given order agreed with a second analysis for all 137 antiferromagnets in our tests, so it is as sure as the calculated order and structure."}, "notes": ["The values leave out spin–orbit coupling.", "The remaining notes are on the crystal's structure and ground state.", "Nearly all the compounds of Ra from which the hull is built are copies of like elements' compounds, so a missing competing phase is likelier than usual.", "The gap in r²SCAN+U may be too narrow, but a U on Mo or W can also open a gap in a crystal that is really a metal.", "r²SCAN+U can choose the wrong magnetic order, or give one to a crystal that really has none.", "A U can give moments to a compound with one d electron that really has none, as it does the metal SrVO₃, and VO₂, whose ions really pair.", "With a U, an order of the d orbitals can distort a crystal far more than it really does."], "structure": {"cell": {"a": 5.908, "b": 5.971, "c": 8.48}, "sites": [["Ra", "4i", 0, 0, 0.2508], ["Lu", "2b", 0, 0.5, 0.5], ["Mo", "2d", 0.5, 0, 0.5], ["O", "4j", 0.5, 0, 0.2609], ["O", "8n", 0.233, 0.2626, 0]], "relaxed_in": "r²SCAN+U (U = 2.7 eV on Mo)", "starting_structure": "a guess, made by putting other elements into another crystal's structure, with its cell estimated from like compounds, by learned potentials and a fit to DFT's volumes"}, "values": {"is_altermagnet": false, "largest_spin_moment_within_a_sphere_μB": 0.55}, "ground_state": {"method": "r²SCAN+U", "program": "dft", "energy_above_hull_meV_per_atom": 0, "magnetic_order": "antiferromagnetic"}, "notes_on_the_results": {"notes": ["In the calculated order, spins are opposed in all of the Mo–Mo pairs at 5.91 Å and in 2/5 at 5.97 Å. The real crystal's pattern can be another.", "It isn't an altermagnet, since a translation takes one spin's atoms to the other's, which makes the two spins' bands the same at every k-point. None of the orders that were searched is one.", "The remaining notes are on the crystal's structure and ground state.", "The crystal's relaxation began in space group Fm-3m with 10 atoms in the primitive cell, and didn't keep that symmetry."]}}